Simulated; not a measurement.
{"step": "AlI3* → AlI2* + I*", "covered_by": "dmap*, 4 in the cell, or 2.4 a nm²", "abbreviations": {"dmap": "1-dimethylamino-2-propoxide, C5H12NO"}, "face": "NiAl(110)", "about": "Part of a network of reactions for the thermal atomic layer deposition of NiAl on itself. The slab was cut from the crystal at rev-vdW-DF2's lattice (a = 2.881 Å), and is 6.2 Å thick, with its lowest 50% of atoms held and Al and Ni outermost. In rev-vdW-DF2 it had the lowest surface energy of 8 endings of 5 low-index faces that aren't polar, each in its smallest cell, at chemical potentials midway between those of the film's equilibria with its two neighbouring solids. In rev-vdW-DF2's tests of this slab with Cl, CO and an adatom, a finer k-mesh than the energies' moved an energy of adsorption by up to 0.02 eV (1.2%), a wider cell (where the site was the same) by 0.01 eV (1.1%), and more held layers by 0.04 eV (2.9%), where the percentages are of those energies' mean size.", "method": "Plane-wave PAW DFT in our DFT code. rev-vdW-DF2 made the structures and vibrations, from starts that learned potentials proposed, and r²SCAN+rVV10, optB88-vdW and RPBE are single points on those structures. optB88-vdW is close kin to rev-vdW-DF2, so their agreement shows little. RPBE has no dispersion, so it binds large fragments too weakly, to the slab and to each other. A star marks what is adsorbed. Energies are electronic, with no zero-point energy unless they say so. PET-MAD ran with D3 dispersion. The slab is Al56Ni56, with its lowest 56 atoms held, in a cell of 1.64 nm² by 25 Å, with a dipole correction. Its k-mesh is 2×2 shifted for structures and 3×3 for energies, which are extrapolated from a Gaussian smearing of 0.2 eV. Each energy had a search for lower electronic states. rev-vdW-DF2's also tested for a magnet, and the other methods have spin only where it found one. In a bond or a structure the slab's atoms are marked (s) and the layer's (l), and z is from the slab's highest atom under the layer alone. Atoms count as bonded within 1.22 times the sum of their covalent radii plus 0.1 Å, and hollows of different stacking aren't told apart. Wavenumbers are with the slab held still, so by the reduced mass the stretch of a bond to one of its atoms is too low, by up to about half where that atom is much the lighter. The layer is held still too, so the stretch of a heavy atom's bond to one of its light atoms can be several times too low. The layer's copies are spectators, and whatever the equation names is added to them. Every structure has that same count, which stay whole on the slab but are arranged anew, and its energy is taken against the layer alone, as its own search arranged it, which needn't be the lowest way. What is added can squeeze the spectators into the rest of a small cell, which can cost more than on a wide face at this coverage. Only a metal atom that is added, bare or in a complex, may bond to spectators, and not if one of its ligands is their like. Any other bond to one counts as another species, and so as another step. Whether such a layer would form, or last at a process's temperature, isn't tested here. Each reactant and product is at its lowest found, in a cell of its own with the whole layer. But AlI3* was sought by landing the free molecule, so a lower form may lie behind a barrier. A path may pass through such a form, and the values still count from the given one.", "the_layer_alone_in_rev-vdW-DF2": {"copies_by_their_bonds": {"N to 1 Al; O to 1 Al and 1 Ni": 2, "N to 1 Al; O to 1 Al": 1, "O to 2 Al": 1}}, "search": "The learned potential PET-MAD began 18 scans and 40 guesses with the bonds half made, tried tops in 80 further arrangements of the spectators, and refined the lowest. DFT tried 3 of its lowest paths, and a lower one may exist. Moves between sites, of the spectators too, are taken to be faster than the step.", "known_errors": ["Against 15 barriers of small molecules on Ru, Rh, Ir and NiAl, derived from measurements (three are those of functionals that match molecular beams, one of them RPBE), the mean absolute error was 0.41 eV (46% of the mean size) in rev-vdW-DF2, 0.50 (55%) in r²SCAN+rVV10, 0.35 (39%) in optB88-vdW and 0.16 (18%) in RPBE. On average rev-vdW-DF2 put the 7 from the gas 0.56 eV (77%) too low, the 5 splittings on the surface 0.29 eV (31%) too low and the 3 recombinations 0.28 eV (22%) too high. In rev-vdW-DF2, 29 differences between them of over 0.2 eV (0.87 on average) were 58% off, and 86% had the right sign. So rev-vdW-DF2 missed our pass mark (0.2 eV and 25%, with differences under 50% off and 85% right in sign). RPBE met it. Trends between faces are barely tested. No measured case had a halogen, a precursor or a large ligand, or was on Mo or a silicide.", "In all 26 whole reactions that were checked against tabulated enthalpies (of metal halides, carbonyls and RuO₄), all four methods put the way from the gaseous precursor to the film too far uphill, by a mean 1.6 to 1.9 eV a molecule (47% to 57% of the mean size). Their spread doesn't show this error, and how it's shared among the steps is unknown.", "That check is of clean faces. Among spectators only two values were checked, water's binding among O on Ru and CO's barrier to burning among O on Rh (with 0.44 of a layer, against the measured 0.5), and the mean absolute error was 0.18 eV (20% of the mean size) in rev-vdW-DF2, 0.33 (37%) in r²SCAN+rVV10, 0.18 (21%) in optB88-vdW and 0.27 (30%) in RPBE. These are too few for a pass.", "A lower arrangement may exist. A fragment that is no step's reactant has seldom had such a start.", "Of 161 random states and tops on covered faces, a search twice as long from another seed found one lower by over 0.1 eV for 29 (18%), by 1.12 eV at most, and only a higher one for 25. It found one for 1 of the 2 that had none.", "In 14 random cases with no spin in the narrower cells, VASP's r²SCAN+rVV10 gave the saddles' heights over their two ends within 0.008 eV of this program's on average (1.0% of their mean size), and 0.04 eV at worst."], "outcome": "The top is a saddle that was converged on DFT's forces, with a negative curvature along its mode. DFT relaxations from its two sides gave the structures before and after it. Those could stop at 0.05 eV/Å, so either may be a shelf and no true minimum.", "top_above_the_reactants_eV": {"covered": {"rev-vdW-DF2": 0.4, "r²SCAN+rVV10": 0.44, "optB88-vdW": 0.4, "RPBE": 0.34, "range": "0.10 eV, 25% of their mean size (0.04 eV without RPBE)"}, "clean": {"r²SCAN+rVV10": -0.22, "optB88-vdW": -0.05, "RPBE": -0.09}}, "top_above_the_free_molecule_eV": {"covered": {"rev-vdW-DF2": -1.18, "r²SCAN+rVV10": -1.39, "optB88-vdW": -1.32, "RPBE": 0.5, "range": "1.89 eV, 172% of their mean size (0.21 eV without RPBE)", "signs": "differ, but only by RPBE's"}, "clean": {"rev-vdW-DF2": -2.16, "r²SCAN+rVV10": -2.44, "optB88-vdW": -2.12, "RPBE": -0.92}}, "rise_of_the_top_from_the_clean_face_eV": {"r²SCAN+rVV10": 1.05, "optB88-vdW": 0.8, "RPBE": 1.43, "signs": "agree"}, "rates": {"about": "By transition-state theory, at kT/h over the highest in free energy of the top and the two sides, with no tunnelling, diffusion or count of equivalent paths. Where two fragments meet, a constant is per site, and is to be multiplied by both coverages. The adsorbate's atoms vibrate harmonically on a rigid slab, with imaginary modes and those under 50 cm⁻¹ raised to that, which understates the entropy of what is loosely bound. They leave out the layer's own vibrations and the entropy of its arrangements. The products apart have no energy here, so no rise to them is counted.", "°C": [200, 300, 400], "forward": {"rev-vdW-DF2_zero_point_change_to_the_top_eV": -0.01, "rev-vdW-DF2_prefactor_over_the_top_at_300_°C_per_s": "2.7e+12", "log10_rate_constant_per_s": {"rev-vdW-DF2": [8.3, 9.0, 9.5], "r²SCAN+rVV10": [7.9, 8.7, 9.2], "optB88-vdW": [8.2, 8.9, 9.5], "RPBE": [8.9, 9.5, 9.9], "range": [1.0, 0.8, 0.7], "range_without_RPBE": [0.4, 0.3, 0.3]}}, "from_the_gas": {"about": "Of an ideal gas that is trapped at every collision, and then either leaves or takes this step, on 15 sites a nm². It assumes a free way to where the path begins, which may be a ready hole in the layer, so the real chance may be orders of magnitude lower.", "collisions_per_site_and_s_at_10_Pa": [4000.0, 3600.0, 3400.0], "log10_chance_per_collision_if_the_way_in_is_free": {"rev-vdW-DF2": [0.0, 0.0, 0.0], "r²SCAN+rVV10": [0.0, 0.0, 0.0], "optB88-vdW": [0.0, 0.0, 0.0], "RPBE": [-10.9, -9.7, -8.9], "range": [10.9, 9.7, 8.9], "range_without_RPBE": [0.0, 0.0, 0.0]}}}, "in_rev-vdW-DF2": {"apart": {"AlI3*": "Al to 2 Al and 2 Ni; I to 1 Al and 1 Ni"}, "along_the_path": {"before": {"eV_against_the_top_on_the_structures_mesh": -0.4, "parting_Al1–I3_Å": 2.59, "bonded": "Al to 2 Al and 2 Ni; I to 1 Al and 1 Ni"}, "top": {"eV_against_the_top_on_the_structures_mesh": 0.0, "parting_Al1–I3_Å": 3.4, "bonded": "Al to 2 Al and 2 Ni; I to 2 Al and 1 Ni"}, "after": {"eV_against_the_top_on_the_structures_mesh": -0.34, "parting_Al1–I3_Å": 4.82, "bonded": "Al to 2 Al and 2 Ni; I to 2 Al and 2 Ni"}}, "at_the_top": {"bonds_to_the_slab_Å": {"Al1–Ni(s)": [2.39, 2.56], "Al1–Al(s)": [2.83, 2.94], "I3–Al(s)": [2.76, 3.16], "I3–Ni(s)": [2.96]}, "own_bonds_Å": {"Al1–I2": 2.58, "Al1–I4": 2.62}, "bader_charge_e": -0.35, "bader_charges_e": {"Al1": 1.53, "I2": -0.66, "I3": -0.52, "I4": -0.7}, "work_function_eV": {"the_layer_alone": 2.76, "with_it": 3.7}, "wavenumbers_cm-1": "11 23 41 43 50 57 68 89 101 137 290 326", "to_the_nearest_spectators_Å": ["I3–H(l) 2.79", "I4–H(l) 3.05", "I3–C(l) 3.48"], "structure_Å": "Al1 0.00 0.00 1.46; I2 0.49 1.97 3.06; I3 -3.20 1.02 1.97; I4 0.38 -1.98 3.13; Al(s) 1.03 -1.75 -0.51; Al(s) -1.38 1.67 -0.53; Ni(s) -1.27 -0.82 -0.60; Ni(s) 0.94 0.76 -0.60; Al(s) -3.74 -0.11 -0.49; Ni(s) -3.78 2.40 -0.59; H(l) -2.85 3.77 2.31; H(l) -2.45 -2.70 2.22; C(l) -5.96 2.55 3.44"}}, "notes": ["Some of the clean face's values are from a cell of another width.", "On the clean face, the Al–I distance is already 3.45 Å in the minimum before the saddle, which is past what counts as a bond. ", "Where a top lies below the reactants or the products, the barrier is only the rise to the higher of those.", "In RPBE the reactant lies above the free molecule at this structure, so barriers and rates from that state mean little there."], "doubts": ["The barrier to getting through the layer from the gas has no estimate here, and may be what limits this step.", "Some of these results are doubtful; see the notes after them."], "notes_on_the_results": {"doubts": ["On PET-MAD 15 of 56 starts of AlI3* broke up, so it may split where it reaches the slab, as most of those starts put it in a ready hole in the layer. Its state is only the lowest that stayed whole.", "On PET-MAD 35 of 112 starts of AlI3* on the clean face broke up, so it may split as it lands. Its state is only the lowest that stayed whole.", "On a rigid slab the saddle has no imaginary mode, so its lowest one is left out of the rates."]}, "run_times": ["a search for a fragment's layers with the learned potential PET-MAD (283 atoms): 6,608 s on 16 vCPUs (AMD EPYC).", "anneals by molecular dynamics, and relaxations with a learned potential, and not DFT (188 atoms): 114 s on one shared H100.", "relaxations with a learned potential, and not DFT (188 atoms): 2 s on one shared H100.", "rev-vdW-DF2 relaxation of a slab in our DFT code, 5 runs (188 atoms): 220 to 563 s each on 16 vCPUs (AMD EPYC, Intel Xeon).", "rev-vdW-DF2 single point on a slab in our DFT code, with a search for lower electronic states, 4 runs (188 to 192 atoms): 45 to 2,565 s each on 16 vCPUs (AMD EPYC, Intel Xeon).", "a search for a fragment's poses with the learned potential PET-MAD (116 atoms): 779 s on 16 vCPUs (AMD EPYC).", "a search for a step's saddles with the learned potential PET-MAD, 2 runs (116 to 192 atoms): 865 to 4,396 s each on 16 vCPUs (AMD EPYC, Intel Xeon).", "a search for a fragment's poses among spectators with the learned potential PET-MAD (192 atoms): 3,813 s on 16 vCPUs (Intel Xeon).", "rev-vdW-DF2 search for a saddle and its ends in our DFT code, with the learned potential PET-MAD choosing the steps, 3 runs (192 atoms): 2,852 to 5,651 s each on 16 vCPUs (AMD EPYC, Intel Xeon).", "r²SCAN+rVV10 single point on a slab in our DFT code, with a search for lower electronic states, 2 runs (188 to 192 atoms): 503 to 703 s each on 16 vCPUs (Intel Xeon).", "optB88-vdW single point on a slab in our DFT code, with a search for lower electronic states, 2 runs (188 to 192 atoms): 207 to 238 s each on 16 vCPUs (Intel Xeon).", "RPBE single point on a slab in our DFT code, with a search for lower electronic states, 2 runs (188 to 192 atoms): 100 to 149 s each on 16 vCPUs (AMD EPYC, Intel Xeon).", "rev-vdW-DF2 force constants of an adsorbate by finite differences in our DFT code (192 atoms): 1,197 s on 16 vCPUs (Intel Xeon)."]}